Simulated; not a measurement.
{"formula": "TlTaWO6", "space_group": "Ima2", "property": "orbital make-up of the electronic states", "method": {"name": "r²SCAN, with Löwdin's projections of the states", "program": "our DFT code", "known_error": "In our tests on 61 crystals, our DFT code and VASP agreed within 0.05 eV on a centre and 1 point on a share nine times in ten, but another choice of orbitals often changes a share by 10 to 60% of itself, and typically moves a centre by 0.1 eV, or by 0.3 for an early metal's d and 0.7 for a metal's p."}, "notes": ["Our DFT code projects the states on free atoms' orbitals, made orthogonal by Löwdin's method, and our own script averages over energy, so counts and shares are approximate.", "A shell's centre is the mean energy of the middle 80% of its filled states, over all its element's atoms, and its marks are the means around their 10% and 90% points. Its count includes its share of the bonds, so a formally empty shell has one too.", "What a shell has below the lowest energy that is counted, as in the 2s bands of N, O and F, is left out, so its count can be short.", "Energies are from the valence-band top, and states are counted down to −12 eV, or −17 for Tl 6s. A shell may have gaps between its marks, so its centre is a mean and needn't be a level. Weight in a distant band can pull a mark far out, and the centre too.", "The shares of the highest filled and the lowest empty state are means over any states that are degenerate with them. Those within 0.3 eV can differ, since a flatter band nearby can outweigh that state.", "The rest of the states lies in shells that aren't named, such as most elements' outer s, or in no orbital, as between the atoms. Most metals' empty p shells aren't projected on, so their neighbours' counts and shares take in part of that weight.", "These states are calculated without spin–orbit coupling, which would split Ta 5d, Tl 6p and W 5d.", "The remaining notes are on the crystal's structure and ground state.", "In a wide-gap oxide of Ti, V, Nb, Ta, Mo or W, the gap in r²SCAN is typically 0 to 15% below the measured edge of absorption, by our tests.", "With spin–orbit coupling a gap in r²SCAN is usually too narrow, so it needn't be nearer the real one than the gap without."], "caution": "The crystal's structure or ground state is in some doubt; see the notes after the results.", "structure": {"cell": {"a": 7.339, "b": 10.179, "c": 7.562}, "sites": [["Tl", "4b", 0.25, 0.1465, 0], ["Ta", "4a", 0, 0, 0.3906], ["W", "4b", 0.25, 0.7429, 0.1666], ["O", "4b", 0.25, 0.0673, 0.3701], ["O", "4b", 0.25, 0.6809, 0.3839], ["O", "8c", 0.0686, 0.629, 0.696], ["O", "8c", 0.0696, 0.6291, 0.0648]], "relaxed_in": "r²SCAN", "starting_structure": "a calculated one from the Materials Project"}, "values": {"filled_shells": {"Tl 6s": {"electrons_per_atom": 1.9, "centre_eV": -2.28, "lower_mark_eV": -4.5, "upper_mark_eV": -0.3}, "Tl 6p": {"electrons_per_atom": 0.4, "centre_eV": -2.21, "lower_mark_eV": -4.6, "upper_mark_eV": -0.5}, "Ta 5d": {"electrons_per_atom": 2.3, "centre_eV": -3.4, "lower_mark_eV": -5.3, "upper_mark_eV": -1.2}, "W 5d": {"electrons_per_atom": 3.0, "centre_eV": -4.05, "lower_mark_eV": -5.5, "upper_mark_eV": -1.9}, "O 2p": {"electrons_per_atom": 4.8, "centre_eV": -2.17, "lower_mark_eV": -4.9, "upper_mark_eV": -0.3}}, "shares_within_0.3_eV_of_the_valence_band_top_percent": {"O 2p": 91, "Tl 6s": 5, "Ta 5d": 1, "Tl 6p": 1, "W 5d": 1, "the rest": 2}, "shares_within_0.3_eV_of_the_conduction_band_bottom_percent": {"W 5d": 51, "O 2p": 20, "Ta 5d": 17, "Tl 6p": 9, "the rest": 3}, "shares_of_the_highest_filled_state_percent": {"O 2p": 98, "the rest": 1}, "shares_of_the_lowest_empty_state_percent": {"W 5d": 49, "Ta 5d": 21, "O 2p": 16, "Tl 6p": 12, "the rest": 2}}, "ground_state": {"method": "r²SCAN", "program": "our DFT code", "energy_above_hull_meV_per_atom": 0, "magnetic_order": "none"}, "notes_on_the_results": {"notes": ["The remaining notes are on the crystal's structure and ground state.", "The crystal's relaxation moved far from the starting structure."]}, "run_times": {"this_property": ["Our DFT code, r²SCAN single point with density of states (18 atoms, 5×5×5 k-mesh, 11×11×11 k-mesh for the density of states): 2.3 min on 16 vCPUs (Intel Xeon)."]}}